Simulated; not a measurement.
{"formula": "Cs2RbCd2Br7", "space_group": "I4/mmm", "property": "band gap", "method": {"name": "HSE06, without phonons or spin–orbit coupling, but for the values that name the coupling", "program": "dft", "known_error": "In our tests on 31 oxides and halides of Zn, Cd, Ga, In, Ge, Sn or Sb, HSE06's gap was nearly always narrower than the measured one, by 0.55 eV on average."}, "notes": ["Coordinates of k are in the reciprocal axes of the conventional cell."], "structure": {"cell": {"a": 5.484, "c": 28.258}, "sites": [["Cs", "4e", 0, 0, 0.179], ["Rb", "2a", 0, 0, 0], ["Cd", "4e", 0, 0, 0.4014], ["Br", "2b", 0, 0, 0.5], ["Br", "4e", 0, 0, 0.3057], ["Br", "8g", 0, 0.5, 0.0913]], "relaxed_in": "r²SCAN+rVV10", "starting_structure": "a calculated one from the Alexandria database"}, "values": {"band_gap_eV": 2.71, "gap_type": "indirect", "valence_top_at": "zone-boundary point k = (0.5, 0, 0.5)", "conduction_bottom_at": "Γ", "least_direct_gap_eV": 3.15, "least_direct_gap_at": "Γ", "band_gap_with_spin_orbit_eV": 2.63}, "ground_state": {"method": "r²SCAN+rVV10", "program": "dft", "energy_above_hull_meV_per_atom": 22, "band_gap_eV": 2.15, "magnetic_order": "none"}, "notes_on_the_results": {"notes": ["The gap with spin–orbit coupling is HSE06's, less the 0.08 eV that the coupling takes from the gap in r²SCAN on this structure."]}, "run_times": {"this_property": ["HSE06 single point with band energies (12 atoms, 25 k-points, bands at 5 k-points): 15 s on 16 vCPUs (AMD EPYC).", "r²SCAN single point, 2 runs (12 atoms): 8 s (25 k-points) and 11 s (100 k-points) on 4 vCPUs (Intel Xeon).", "r²SCAN single point with band energies, 2 runs (12 atoms, 25 k-points): 10 s (bands at 10 k-points) and 15 s (bands at 30 k-points) on 4 vCPUs (Intel Xeon).", "r²SCAN+SOC single point with band energies (12 atoms, 25 k-points, with a search for the band edges over many further k-points): 5 s on 16 vCPUs (AMD EPYC).", "Together these used 8.3 vCPU-minutes.", "Of these, the runs added for a study of the band edges with spin–orbit coupling (methods run: r²SCAN, r²SCAN+SOC) used 4.3 vCPU-minutes.", "A calculation may also rest on runs that weren't added for it."]}}